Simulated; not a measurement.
{"material": "amorphous Nb₀.₇Y₀.₃O₁.₃₄N₀.₅₇ on Si", "family": "amorphous insulators on silicon, germanium and other cubic channels", "design": {"channel": "Si", "host": "Nb", "guest": "Y", "share": 0.3, "nitrogen": 0.3}, "what": "one periodic stack of amorphous Nb₀.₇Y₀.₃O₁.₃₄N₀.₅₇ and Si(001), with two interfaces", "formula": "Nb28Y12N28O62Si88", "method": "A stack is periodic, with two abrupt interfaces on Si(001), and has no native oxide, interlayer, hydrogen or fixed charge. The insulator has just enough extra anions to take the electrons of the faces' cut bonds. The insulator was melted and quenched between the faces by the learned potential PET-MAD, with every mass set to 25 u, under restraints that keep the channel whole, its back bonds free of anions, the anions apart and the film unpolarised. Then r²SCAN relaxed it for up to about eight steps at one k-point, with the channel's inner planes held, and lined up the two sides by the potentials at their atoms. The insulator's edges are medians over 6 cells of the glass alone, which PET-MAD quenched and r²SCAN relaxed. They are from PBE0 with 1/ε∞ of exact exchange, in one snapshot of PET-MAD's zero-point and 300 K vibrations. The channel's edges are HSE06's at r²SCAN's lattice, with the valence edge raised as spin–orbit coupling raises r²SCAN's. The code is our DFT code, but for the channel's lattice and spin–orbit shift and the glass's ε∞, which are VASP's.", "check_against_measurements": {"summary": "This method failed its check, against internal photoemission from one group on 12 channels and photoemission from seven groups on silicon. Between channels, a change in the insulator's conduction edge over the channel's valence edge was 0.68 eV off (root mean square), where 0.5 was allowed and predicting no change gives 0.70. A change of insulator was 0.69 eV off for electrons, against 0.64, and 0.87 for holes, against 0.92. Without silica, both were about twice as far off as predicting no change. Against internal photoemission, the conduction edges of insulators other than silica lay 0.5 eV too low on silicon, on average, and 0.5 eV too high on germanium. Barriers for holes were 0.7 eV too high on average, and Al₂O₃'s and HfO₂'s on silicon 0.9 to 2.3 eV too high. Nine of the alloy channels weren't compared, SiGe among them. The channel's gap, which the barrier for electrons subtracts, is unchecked, as are the density, the permittivity and the bonds.", "properties": {}}, "caveats": ["The potential feels no long-range field, and it sets where the ions near the interface end up, and so the interface's dipole. Melting eight pairs again in r²SCAN moved their mean barriers by up to 0.7 eV, and the standard errors leave that out.", "A stack has a gap if r²SCAN gives it over 0.3 eV at its one k-point. The others are averaged in, and the mean is unsound if they are the majority.", "By our own rule, a cell is partly crystallised if its cations' strongest Bragg peak is over half a perfect crystal's. Glassy ones have 0.15 to 0.4 of it, and some lie between.", "The hybrid's gaps of these glasses can miss those of real films by about 2 eV either way. Silica's is 9.9 eV against a measured 8.9 (Afanas'ev and Stesmans, 2000)."], "this_stack": {"electron_barrier_ev": null, "hole_barrier_ev": null, "r2scan_gap_at_one_k_point_ev": 0.228}, "mean_of_all_stacks": {"electron_barrier_ev": null, "hole_barrier_ev": null, "percent_with_a_gap": 40.0}, "partly_crystallised": false, "strongest_bragg_peak_of_the_cations": 0.318, "mean_atom_of_the_channel_faces": {"bonds_to_insulator_anions": 1.938, "bonds_to_insulator_cations": 0.062, "bonds_along_the_face": 0.0, "share_with_under_four_bonds": 0.062}, "largest_force_left_ev_angstrom": 0.275, "quench_ps": 14.1, "structure_from_learned_potential": {"lattice_angstrom": [[10.88, 0.0, 0.0], [0.0, 10.88, 0.0], [0.0, 0.0, 32.106]], "sites_fractional": [["Si", 0.0153, 0.0405, 0.4241], ["Si", 0.2439, 0.2252, 0.4261], ["Si", 0.986, 0.4775, 0.4239], ["Si", 0.2902, 0.7942, 0.4162], ["Si", 0.5025, 0.9594, 0.428], ["Si", 0.7686, 0.2833, 0.422], ["Si", 0.5363, 0.5279, 0.4271], ["Si", 0.7408, 0.7316, 0.4239], ["Si", 0.1342, 0.3709, 0.3835], ["Si", 0.392, 0.1176, 0.3859], ["Si", 0.1182, 0.8818, 0.3847], ["Si", 0.3815, 0.6245, 0.384], ["Si", 0.627, 0.3852, 0.3798], ["Si", 0.8723, 0.1346, 0.3801], ["Si", 0.6295, 0.8641, 0.3791], ["Si", 0.881, 0.6228, 0.382], ["Si", 0.0038, 0.2545, 0.3387], ["Si", 0.2558, 0.0029, 0.3413], ["Si", 0.0021, 0.7515, 0.3403], ["Si", 0.2523, 0.5012, 0.3408], ["Si", 0.5011, 0.2504, 0.3406], ["Si", 0.7505, 0.0002, 0.3395], ["Si", 0.4995, 0.7478, 0.3379], ["Si", 0.7541, 0.5048, 0.338], ["Si", 0.125, 0.125, 0.2965], ["Si", 0.375, 0.375, 0.2965], ["Si", 0.125, 0.625, 0.2965], ["Si", 0.375, 0.875, 0.2965], ["Si", 0.625, 0.125, 0.2965], ["Si", 0.875, 0.375, 0.2965], ["Si", 0.625, 0.625, 0.2965], ["Si", 0.875, 0.875, 0.2965], ["Si", 0.0, 0.0, 0.2542], ["Si", 0.25, 0.25, 0.2542], ["Si", 0.0, 0.5, 0.2542], ["Si", 0.25, 0.75, 0.2542], ["Si", 0.5, 0.0, 0.2542], ["Si", 0.75, 0.25, 0.2542], ["Si", 0.5, 0.5, 0.2542], ["Si", 0.75, 0.75, 0.2542], ["Si", 0.125, 0.375, 0.2118], ["Si", 0.375, 0.125, 0.2118], ["Si", 0.125, 0.875, 0.2118], ["Si", 0.375, 0.625, 0.2118], ["Si", 0.625, 0.375, 0.2118], ["Si", 0.875, 0.125, 0.2118], ["Si", 0.625, 0.875, 0.2118], ["Si", 0.875, 0.625, 0.2118], ["Si", 0.0, 0.25, 0.1694], ["Si", 0.25, 0.0, 0.1694], ["Si", 0.0, 0.75, 0.1694], ["Si", 0.25, 0.5, 0.1694], ["Si", 0.5, 0.25, 0.1694], ["Si", 0.75, 0.0, 0.1694], ["Si", 0.5, 0.75, 0.1694], ["Si", 0.75, 0.5, 0.1694], ["Si", 0.125, 0.125, 0.1271], ["Si", 0.375, 0.375, 0.1271], ["Si", 0.125, 0.625, 0.1271], ["Si", 0.375, 0.875, 0.1271], ["Si", 0.625, 0.125, 0.1271], ["Si", 0.875, 0.375, 0.1271], ["Si", 0.625, 0.625, 0.1271], ["Si", 0.875, 0.875, 0.1271], ["Si", 0.0031, 0.9989, 0.0839], ["Si", 0.2471, 0.2516, 0.0853], ["Si", 0.994, 0.5086, 0.0853], ["Si", 0.249, 0.7455, 0.0824], ["Si", 0.4951, 0.0056, 0.0855], ["Si", 0.745, 0.251, 0.0833], ["Si", 0.5015, 0.4982, 0.0812], ["Si", 0.7484, 0.7499, 0.0842], ["Si", 0.1277, 0.3893, 0.0465], ["Si", 0.3647, 0.1231, 0.0423], ["Si", 0.1179, 0.8663, 0.0394], ["Si", 0.375, 0.6227, 0.0375], ["Si", 0.6168, 0.3637, 0.0359], ["Si", 0.8814, 0.1321, 0.0434], ["Si", 0.6256, 0.8858, 0.0451], ["Si", 0.8663, 0.6222, 0.0396], ["Si", 0.9982, 0.2784, 0.0044], ["Si", 0.2652, 0.972, 0.9993], ["Si", 0.9591, 0.7767, 0.9959], ["Si", 0.2557, 0.4797, 0.9962], ["Si", 0.453, 0.2613, 0.9943], ["Si", 0.7614, 0.9995, 0.0023], ["Si", 0.4883, 0.7796, 0.0029], ["Si", 0.7741, 0.4626, 0.9971], ["O", 0.1045, 0.3033, 0.6315], ["Y", 0.2929, 0.1977, 0.5313], ["O", 0.9668, 0.8101, 0.6752], ["N", 0.6135, 0.665, 0.6977], ["Nb", 0.3826, 0.7053, 0.7924], ["N", 0.4644, 0.5332, 0.6167], ["O", 0.2519, 0.8179, 0.7792], ["O", 0.4832, 0.1463, 0.5181], ["O", 0.1324, 0.1259, 0.4362], ["O", 0.1224, 0.5601, 0.7708], ["O", 0.7466, 0.3327, 0.8044], ["Nb", 0.3122, 0.916, 0.6179], ["O", 0.1793, 0.5339, 0.9548], ["Y", 0.2483, 0.2158, 0.9315], ["Nb", 0.8214, 0.9387, 0.5011], ["O", 0.8567, 0.8875, 0.9911], ["Y", 0.7806, 0.5611, 0.6718], ["Nb", 0.6318, 0.2308, 0.5178], ["N", 0.746, 0.8891, 0.7128], ["O", 0.2996, 0.0688, 0.7534], ["O", 0.4301, 0.7945, 0.632], ["Nb", 0.6006, 0.6077, 0.9244], ["Nb", 0.8786, 0.3718, 0.7569], ["Y", 0.5251, 0.9305, 0.5285], ["O", 0.9895, 0.559, 0.6704], ["O", 0.6713, 0.6344, 0.8709], ["O", 0.8139, 0.8144, 0.4581], ["N", 0.739, 0.0948, 0.6588], ["O", 0.6518, 0.2343, 0.5871], ["O", 0.0022, 0.3539, 0.7153], ["O", 0.5901, 0.9717, 0.5952], ["O", 0.0355, 0.5305, 0.4687], ["O", 0.7797, 0.0503, 0.8005], ["N", 0.2176, 0.0014, 0.9493], ["Y", 0.5697, 0.0632, 0.9081], ["Nb", 0.5185, 0.3733, 0.6025], ["N", 0.3128, 0.012, 0.6688], ["O", 0.4948, 0.4753, 0.473], ["N", 0.1452, 0.8537, 0.6086], ["O", 0.5211, 0.1668, 0.8265], ["O", 0.9219, 0.0123, 0.9087], ["Nb", 0.0205, 0.2702, 0.5787], ["O", 0.2472, 0.3892, 0.8902], ["N", 0.4569, 0.8429, 0.725], ["N", 0.4534, 0.5214, 0.9142], ["O", 0.5409, 0.1975, 0.7251], ["Y", 0.0936, 0.7127, 0.8167], ["O", 0.0653, 0.2148, 0.9635], ["O", 0.8819, 0.3752, 0.4361], ["O", 0.8221, 0.5187, 0.741], ["Nb", 0.0975, 0.3554, 0.852], ["O", 0.3553, 0.9856, 0.5671], ["O", 0.0204, 0.04, 0.6436], ["Y", 0.9834, 0.5261, 0.9294], ["Nb", 0.1079, 0.4244, 0.6731], ["N", 0.6464, 0.6276, 0.4489], ["Nb", 0.9693, 0.854, 0.8992], ["N", 0.7266, 0.5267, 0.9513], ["O", 0.782, 0.6028, 0.5333], ["O", 0.3746, 0.0143, 0.877], ["N", 0.3559, 0.3457, 0.5815], ["O", 0.882, 0.7702, 0.8572], ["O", 0.94, 0.0239, 0.4675], ["Y", 0.3972, 0.6407, 0.6799], ["N", 0.3882, 0.576, 0.7515], ["N", 0.1991, 0.5696, 0.5451], ["O", 0.3888, 0.8859, 0.99], ["Nb", 0.6588, 0.2355, 0.6846], ["O", 0.1374, 0.0993, 0.566], ["O", 0.7121, 0.0698, 0.9602], ["O", 0.1624, 0.1926, 0.8626], ["Nb", 0.6247, 0.7793, 0.7401], ["Y", 0.3595, 0.1964, 0.6977], ["Nb", 0.256, 0.4612, 0.7623], ["Nb", 0.6917, 0.7779, 0.8396], ["O", 0.601, 0.4116, 0.5433], ["N", 0.3785, 0.8782, 0.4462], ["N", 0.7242, 0.0711, 0.5293], ["N", 0.3083, 0.6283, 0.8389], ["O", 0.0839, 0.5441, 0.8678], ["N", 0.9849, 0.7364, 0.945], ["O", 0.9726, 0.6814, 0.5974], ["Nb", 0.0834, 0.7176, 0.6444], ["O", 0.3067, 0.7386, 0.9192], ["N", 0.9383, 0.8789, 0.542], ["N", 0.9063, 0.1383, 0.5797], ["N", 0.549, 0.7599, 0.8035], ["O", 0.2617, 0.3336, 0.8033], ["O", 0.4638, 0.1822, 0.9495], ["Nb", 0.3, 0.9092, 0.7212], ["O", 0.496, 0.262, 0.6503], ["N", 0.124, 0.8625, 0.8702], ["O", 0.718, 0.1838, 0.8802], ["O", 0.5988, 0.9725, 0.4662], ["Nb", 0.0632, 0.4851, 0.5263], ["N", 0.1118, 0.3185, 0.5294], ["Nb", 0.2974, 0.514, 0.5915], ["O", 0.6499, 0.9069, 0.8729], ["Nb", 0.6087, 0.5724, 0.5093], ["O", 0.9698, 0.3415, 0.8911], ["N", 0.692, 0.2522, 0.4663], ["O", 0.7718, 0.7837, 0.7842], ["Nb", 0.8243, 0.7332, 0.5692], ["O", 0.9503, 0.4281, 0.5723], ["O", 0.5596, 0.7451, 0.9592], ["Nb", 0.8612, 0.9355, 0.7636], ["Y", 0.8753, 0.1945, 0.928], ["O", 0.7792, 0.2576, 0.728], ["O", 0.7068, 0.8299, 0.5359], ["O", 0.2977, 0.2675, 0.4696], ["Nb", 0.2634, 0.8987, 0.9041], ["O", 0.6963, 0.3895, 0.6572], ["N", 0.2516, 0.3844, 0.7078], ["O", 0.7273, 0.6888, 0.6171], ["O", 0.5119, 0.687, 0.5302], ["Nb", 0.6895, 0.1863, 0.8228], ["Nb", 0.2965, 0.5636, 0.8963], ["Nb", 0.8855, 0.9793, 0.6721], ["O", 0.9993, 0.8646, 0.7824], ["N", 0.3325, 0.3522, 0.9816], ["Nb", 0.7286, 0.0819, 0.5927], ["O", 0.9975, 0.3516, 0.8033], ["Nb", 0.0202, 0.986, 0.5837], ["Y", 0.6296, 0.8424, 0.6455], ["N", 0.8924, 0.3704, 0.9789], ["Y", 0.3178, 0.1385, 0.8178], ["O", 0.223, 0.7725, 0.6892], ["O", 0.939, 0.0428, 0.7245], ["O", 0.8246, 0.9129, 0.6139], ["N", 0.2089, 0.5625, 0.6418]]}, "structure_after_r2scan": {"lattice_angstrom": [[10.88, 0.0, 0.0], [0.0, 10.88, 0.0], [0.0, 0.0, 32.106]], "sites_fractional": [["Si", 0.0145, 0.0399, 0.4232], ["Si", 0.2428, 0.223, 0.4253], ["Si", 0.9848, 0.4743, 0.423], ["Si", 0.2919, 0.7985, 0.4189], ["Si", 0.5068, 0.9584, 0.4287], ["Si", 0.7648, 0.2844, 0.4213], ["Si", 0.5309, 0.5292, 0.4249], ["Si", 0.7399, 0.7264, 0.4235], ["Si", 0.1345, 0.37, 0.3835], ["Si", 0.394, 0.1164, 0.387], ["Si", 0.1191, 0.8812, 0.3854], ["Si", 0.3792, 0.63, 0.3836], ["Si", 0.6233, 0.3854, 0.3795], ["Si", 0.8704, 0.1347, 0.3805], ["Si", 0.6304, 0.8623, 0.3796], ["Si", 0.8822, 0.6217, 0.3821], ["Si", 0.003, 0.2542, 0.3387], ["Si", 0.2573, 0.0025, 0.3416], ["Si", 0.0029, 0.7516, 0.3402], ["Si", 0.2519, 0.5018, 0.3406], ["Si", 0.4997, 0.2491, 0.3402], ["Si", 0.7505, 0.9995, 0.3394], ["Si", 0.5003, 0.7488, 0.3374], ["Si", 0.7532, 0.5043, 0.3379], ["Si", 0.125, 0.125, 0.2965], ["Si", 0.375, 0.375, 0.2965], ["Si", 0.125, 0.625, 0.2965], ["Si", 0.375, 0.875, 0.2965], ["Si", 0.625, 0.125, 0.2965], ["Si", 0.875, 0.375, 0.2965], ["Si", 0.625, 0.625, 0.2965], ["Si", 0.875, 0.875, 0.2965], ["Si", 0.0, 0.0, 0.2542], ["Si", 0.25, 0.25, 0.2542], ["Si", 0.0, 0.5, 0.2542], ["Si", 0.25, 0.75, 0.2542], ["Si", 0.5, 0.0, 0.2542], ["Si", 0.75, 0.25, 0.2542], ["Si", 0.5, 0.5, 0.2542], ["Si", 0.75, 0.75, 0.2542], ["Si", 0.125, 0.375, 0.2118], ["Si", 0.375, 0.125, 0.2118], ["Si", 0.125, 0.875, 0.2118], ["Si", 0.375, 0.625, 0.2118], ["Si", 0.625, 0.375, 0.2118], ["Si", 0.875, 0.125, 0.2118], ["Si", 0.625, 0.875, 0.2118], ["Si", 0.875, 0.625, 0.2118], ["Si", 0.0, 0.25, 0.1694], ["Si", 0.25, 0.0, 0.1694], ["Si", 0.0, 0.75, 0.1694], ["Si", 0.25, 0.5, 0.1694], ["Si", 0.5, 0.25, 0.1694], ["Si", 0.75, 0.0, 0.1694], ["Si", 0.5, 0.75, 0.1694], ["Si", 0.75, 0.5, 0.1694], ["Si", 0.125, 0.125, 0.1271], ["Si", 0.375, 0.375, 0.1271], ["Si", 0.125, 0.625, 0.1271], ["Si", 0.375, 0.875, 0.1271], ["Si", 0.625, 0.125, 0.1271], ["Si", 0.875, 0.375, 0.1271], ["Si", 0.625, 0.625, 0.1271], ["Si", 0.875, 0.875, 0.1271], ["Si", 0.0033, 0.9983, 0.0839], ["Si", 0.2474, 0.2513, 0.0855], ["Si", 0.9939, 0.5079, 0.0855], ["Si", 0.2489, 0.7455, 0.0827], ["Si", 0.4946, 0.0049, 0.0856], ["Si", 0.7451, 0.2505, 0.0834], ["Si", 0.501, 0.4982, 0.0814], ["Si", 0.7487, 0.7494, 0.0844], ["Si", 0.1265, 0.388, 0.0466], ["Si", 0.3631, 0.1216, 0.042], ["Si", 0.1173, 0.8644, 0.0393], ["Si", 0.3734, 0.6217, 0.0374], ["Si", 0.6146, 0.362, 0.0362], ["Si", 0.8814, 0.1309, 0.0433], ["Si", 0.6238, 0.8827, 0.0454], ["Si", 0.8654, 0.6204, 0.0395], ["Si", 0.9961, 0.2785, 0.0047], ["Si", 0.2649, 0.9691, 0.9994], ["Si", 0.9587, 0.7736, 0.996], ["Si", 0.2539, 0.479, 0.9965], ["Si", 0.4491, 0.2604, 0.9947], ["Si", 0.7618, 0.9943, 0.004], ["Si", 0.4866, 0.7781, 0.0028], ["Si", 0.7711, 0.462, 0.9981], ["O", 0.1261, 0.3418, 0.6272], ["Y", 0.2832, 0.1794, 0.5287], ["O", 0.9596, 0.8255, 0.6773], ["N", 0.6037, 0.673, 0.698], ["Nb", 0.3752, 0.7042, 0.7937], ["N", 0.4291, 0.5156, 0.6193], ["O", 0.2484, 0.8201, 0.7793], ["O", 0.476, 0.1357, 0.5153], ["O", 0.1312, 0.1242, 0.4372], ["O", 0.1074, 0.5652, 0.7691], ["O", 0.7459, 0.3312, 0.8085], ["Nb", 0.3015, 0.9189, 0.6196], ["O", 0.1797, 0.5352, 0.9546], ["Y", 0.2433, 0.2153, 0.9324], ["Nb", 0.8104, 0.9406, 0.4986], ["O", 0.8563, 0.8843, 0.99], ["Y", 0.7675, 0.5647, 0.6748], ["Nb", 0.6185, 0.2311, 0.5158], ["N", 0.7387, 0.8956, 0.7143], ["O", 0.2895, 0.075, 0.7535], ["O", 0.4234, 0.7992, 0.6323], ["Nb", 0.5987, 0.6045, 0.9243], ["Nb", 0.8656, 0.3707, 0.7583], ["Y", 0.5117, 0.9183, 0.5271], ["O", 0.9735, 0.5746, 0.6741], ["O", 0.6696, 0.6306, 0.8708], ["O", 0.8093, 0.808, 0.4593], ["N", 0.7279, 0.1006, 0.6584], ["O", 0.6424, 0.2376, 0.5857], ["O", 0.9739, 0.3561, 0.7102], ["O", 0.586, 0.9724, 0.5934], ["O", 0.0339, 0.5279, 0.4682], ["O", 0.7733, 0.0487, 0.8041], ["N", 0.2138, 0.9996, 0.9495], ["Y", 0.5643, 0.0526, 0.9132], ["Nb", 0.5005, 0.3664, 0.6003], ["N", 0.3074, 0.0183, 0.669], ["O", 0.4815, 0.4823, 0.4708], ["N", 0.1317, 0.8629, 0.6102], ["O", 0.5154, 0.1711, 0.8242], ["O", 0.9208, 0.0124, 0.91], ["Nb", 0.0233, 0.2644, 0.5792], ["O", 0.2341, 0.3895, 0.891], ["N", 0.452, 0.8541, 0.7254], ["N", 0.4508, 0.5165, 0.9123], ["O", 0.5247, 0.1999, 0.7254], ["Y", 0.0833, 0.7119, 0.818], ["O", 0.0618, 0.2166, 0.963], ["O", 0.879, 0.3742, 0.4361], ["O", 0.8092, 0.5192, 0.7442], ["Nb", 0.0869, 0.3533, 0.8524], ["O", 0.3447, 0.9826, 0.5676], ["O", 0.0091, 0.057, 0.6471], ["Y", 0.9804, 0.5235, 0.9306], ["Nb", 0.0946, 0.4389, 0.677], ["N", 0.6439, 0.6224, 0.4475], ["Nb", 0.9656, 0.8539, 0.9001], ["N", 0.7208, 0.522, 0.9515], ["O", 0.7685, 0.6074, 0.5344], ["O", 0.3706, 0.0118, 0.8769], ["N", 0.3487, 0.3215, 0.579], ["O", 0.8777, 0.7725, 0.8571], ["O", 0.9348, 0.0199, 0.4661], ["Y", 0.3843, 0.6478, 0.6795], ["N", 0.3736, 0.5818, 0.7506], ["N", 0.1945, 0.5517, 0.5513], ["O", 0.3899, 0.8859, 0.9876], ["Nb", 0.6449, 0.2388, 0.6858], ["O", 0.1278, 0.103, 0.5708], ["O", 0.709, 0.063, 0.9618], ["O", 0.158, 0.192, 0.8621], ["Nb", 0.6174, 0.7849, 0.7409], ["Y", 0.3463, 0.2031, 0.6979], ["Nb", 0.2436, 0.4674, 0.7648], ["Nb", 0.6873, 0.7754, 0.8402], ["O", 0.5839, 0.4126, 0.5415], ["N", 0.3814, 0.8824, 0.4492], ["N", 0.7246, 0.0822, 0.5281], ["N", 0.2966, 0.6212, 0.8377], ["O", 0.0678, 0.5397, 0.8665], ["N", 0.9842, 0.7332, 0.9448], ["O", 0.9639, 0.6885, 0.5989], ["Nb", 0.0683, 0.7255, 0.6473], ["O", 0.3078, 0.7364, 0.9177], ["N", 0.9305, 0.8863, 0.5421], ["N", 0.8993, 0.148, 0.5816], ["N", 0.5451, 0.7547, 0.8034], ["O", 0.2581, 0.339, 0.8049], ["O", 0.4589, 0.1804, 0.95], ["Nb", 0.2943, 0.9161, 0.7229], ["O", 0.4871, 0.2589, 0.6502], ["N", 0.12, 0.8607, 0.8709], ["O", 0.7049, 0.1777, 0.8836], ["O", 0.6058, 0.9668, 0.4675], ["Nb", 0.0594, 0.4742, 0.5251], ["N", 0.1026, 0.308, 0.5263], ["Nb", 0.26, 0.4766, 0.5989], ["O", 0.6419, 0.9, 0.8743], ["Nb", 0.5971, 0.5715, 0.5078], ["O", 0.9592, 0.3335, 0.8904], ["N", 0.6801, 0.2562, 0.4647], ["O", 0.7643, 0.7868, 0.7842], ["Nb", 0.8151, 0.7369, 0.5697], ["O", 0.9497, 0.4253, 0.57], ["O", 0.5574, 0.7421, 0.9587], ["Nb", 0.8549, 0.9388, 0.7659], ["Y", 0.8663, 0.1912, 0.9309], ["O", 0.762, 0.2573, 0.7312], ["O", 0.7019, 0.8381, 0.5373], ["O", 0.2965, 0.2649, 0.4692], ["Nb", 0.2603, 0.8975, 0.9046], ["O", 0.6838, 0.3937, 0.6605], ["N", 0.2318, 0.3857, 0.7112], ["O", 0.7201, 0.7006, 0.6183], ["O", 0.5077, 0.6948, 0.5274], ["Nb", 0.6826, 0.1861, 0.8259], ["Nb", 0.2945, 0.5603, 0.8974], ["Nb", 0.8744, 0.9967, 0.6749], ["O", 0.9937, 0.8649, 0.7821], ["N", 0.3305, 0.3524, 0.981], ["Nb", 0.7213, 0.0858, 0.5897], ["O", 0.9966, 0.3485, 0.8007], ["Nb", 0.0049, 0.9834, 0.5864], ["Y", 0.6212, 0.8544, 0.6467], ["N", 0.8899, 0.371, 0.9796], ["Y", 0.3129, 0.1421, 0.8185], ["O", 0.2174, 0.785, 0.6887], ["O", 0.9272, 0.0532, 0.7281], ["O", 0.8252, 0.9261, 0.6142], ["N", 0.1928, 0.5763, 0.6479]]}, "definitions": "The barrier for holes is the channel's valence edge less the insulator's, and that for electrons is the insulator's conduction edge less the channel's. By our own rule, the glass's valence edge passes over one filled level for every 20 anions, which in oxides usually puts it 0.2 to 0.7 eV under the highest, and with nitrogen can put it further. Its conduction edge passes over up to as many empty levels that are spread over fewer than ten atoms.", "notes_on_the_results": {"why_null": "Most of this design's stacks have no gap, so charge can cross their interfaces and pin the line-up. The mean barriers are left null, as are those of each stack with no gap."}, "run_times": ["r²SCAN and HSE06 on the channel's crystal in our DFT code (8 atoms): 26 s on 16 vCPUs (Intel Xeon).", "melt, quench and vibrations of the glass with PET-MAD, 6 runs (96 atoms): 1,464 to 1,773 s each on 4 vCPUs (AMD EPYC, Intel Xeon).", "r²SCAN relaxation of the glass in our DFT code, 6 runs (96 atoms): 224 to 1,170 s each on 16 vCPUs (AMD EPYC, Intel Xeon).", "levels of the glass in our DFT code, once with HSE06 and twice with dielectric-dependent PBE0, 6 runs (96 atoms): 189 to 603 s each on 16 vCPUs (AMD EPYC, Intel Xeon).", "melt and quench of the insulator on the channel with PET-MAD, 10 runs (218 atoms): 532 to 1,165 s each on 16 vCPUs (AMD EPYC, Intel Xeon).", "r²SCAN relaxation of the stack in our DFT code, 10 runs (218 atoms): 126 to 429 s each on 16 vCPUs (AMD EPYC, Intel Xeon)."]}